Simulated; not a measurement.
{"formula": "C18H14ClNO3", "space_group": "P2_1", "property": "orbital make-up of the electronic states", "method": {"name": "r²SCAN+rVV10, with Löwdin's projections of the states", "program": "our DFT code", "known_error": "In our tests on 61 crystals, our DFT code and VASP agreed within 0.05 eV on a centre and 1 point on a share nine times in ten, but another choice of orbitals often changes a share by 10 to 60% of itself, and typically moves a centre by 0.1 eV, or by 0.3 for an early metal's d and 0.7 for a metal's p."}, "notes": ["Our DFT code projects the states on free atoms' orbitals, made orthogonal by Löwdin's method, and our own script averages over energy, so counts and shares are approximate.", "A shell's centre is the mean energy of the middle 80% of its filled states, over all its element's atoms, and its marks are the means around their 10% and 90% points. Its count includes its share of the bonds, so a formally empty shell has one too.", "Energies are from the valence-band top, and states are counted down to −12 eV. A shell may have gaps between its marks, so its centre is a mean and needn't be a level. Weight in a distant band can pull a mark far out, and the centre too.", "The shares of the highest filled and the lowest empty state are means over any states that are degenerate with them. Those within 0.3 eV can differ, since a flatter band nearby can outweigh that state.", "The rest of the states lies in shells that aren't named, such as most elements' outer s, or in no orbital, as between the atoms.", "The remaining notes are on the crystal's structure and ground state.", "In a crystal of molecules, the gap in r²SCAN+rVV10 was typically 35 to 45% narrower than by G₀W₀ in our tests."], "caution": "Some of these results are doubtful; see the notes after them.", "structure": {"cell": {"a": 9.716, "b": 6.52, "c": 11.395, "beta": 93.08}, "sites": [["C", "2a", 0.0142, -0.0158, 0.3766], ["C", "2a", 0.0299, 0.3405, 0.3241], ["C", "2a", 0.1129, 0.8563, 0.6771], ["C", "2a", 0.0951, 0.1541, 0.351], ["C", "2a", 0.1285, 0.5, 0.6256], ["C", "2a", 0.1114, 0.8637, -0.0244], ["C", "2a", 0.1926, 0.686, 0.6527], ["C", "2a", 0.2273, 0.9089, 0.1736], ["C", "2a", 0.2448, 0.2804, 0.9386], ["C", "2a", 0.2502, 0.1448, 0.3543], ["C", "2a", 0.2495, 0.1708, 0.0428], ["C", "2a", 0.3196, -0.0052, 0.4413], ["C", "2a", 0.3145, 0.0781, 0.2374], ["C", "2a", 0.3249, 0.4579, 0.9355], ["C", "2a", 0.3273, 0.2349, 0.1431], ["C", "2a", 0.4047, 0.5243, 0.033], ["C", "2a", 0.4049, 0.4114, 0.1372], ["C", "2a", 0.455, 0.9493, 0.3903], ["H", "2a", 0.0169, 0.9418, 0.9446], ["H", "2a", 0.0617, 0.8383, 0.3994], ["H", "2a", 0.0861, 0.7173, 0.0146], ["H", "2a", 0.0917, 0.4739, 0.3052], ["H", "2a", 0.1621, 1.0029, 0.6962], ["H", "2a", 0.1744, 0.8372, 0.9007], ["H", "2a", 0.1909, 0.3688, 0.6043], ["H", "2a", 0.1837, 0.2299, 0.8616], ["H", "2a", 0.2645, 0.8492, 0.4455], ["H", "2a", 0.3038, 0.6974, 0.653], ["H", "2a", 0.2909, 0.298, 0.3743], ["H", "2a", 0.3264, 0.5443, 0.8544], ["H", "2a", 0.3351, 0.0567, 0.5296], ["H", "2a", 0.4662, 0.6624, 0.0297], ["O", "2a", 0.1988, 0.7427, 0.2136], ["O", "2a", 0.441, 0.3806, 0.5631], ["O", "2a", 0.448, 0.996, 0.2736], ["N", "2a", 0.1872, 0.9822, 0.0644], ["Cl", "2a", 0.4947, 0.9934, 0.742]], "relaxed_in": "r²SCAN+rVV10", "starting_structure": "a measured one from the Crystallography Open Database"}, "values": {"filled_shells": {"C 2p": {"electrons_per_atom": 2.7, "centre_eV": -4.93, "lower_mark_eV": -9.3, "upper_mark_eV": -1.0}, "H 1s": {"electrons_per_atom": 0.7, "centre_eV": -5.51, "lower_mark_eV": -9.5, "upper_mark_eV": -2.8}, "O 2p": {"electrons_per_atom": 4.5, "centre_eV": -3.91, "lower_mark_eV": -8.0, "upper_mark_eV": -1.0}, "N 2p": {"electrons_per_atom": 3.2, "centre_eV": -5.53, "lower_mark_eV": -10.4, "upper_mark_eV": -0.3}, "Cl 3p": {"electrons_per_atom": 5.0, "centre_eV": -3.23, "lower_mark_eV": -6.5, "upper_mark_eV": -1.4}}, "shares_within_0.3_eV_of_the_valence_band_top_percent": {"C 2p": 60, "N 2p": 22, "O 2p": 12, "H 1s": 3, "Cl 3p": 1, "the rest": 1}, "shares_within_0.3_eV_of_the_conduction_band_bottom_percent": {"C 2p": 76, "O 2p": 13, "N 2p": 2, "H 1s": 1, "Cl 3p": 1, "the rest": 8}, "shares_of_the_highest_filled_state_percent": {"C 2p": 65, "N 2p": 21, "O 2p": 9, "H 1s": 3, "Cl 3p": 1, "the rest": 1}, "shares_of_the_lowest_empty_state_percent": {"C 2p": 77, "O 2p": 12, "N 2p": 2, "Cl 3p": 1, "H 1s": 1, "the rest": 8}}, "ground_state": {"method": "r²SCAN+rVV10", "program": "our DFT code", "energy_above_hull_meV_per_atom": 234, "magnetic_order": "none"}, "notes_on_the_results": {"notes": ["What a shell has below the lowest energy that is counted, as in the 2s bands of N, O and F, is left out, so its count can be short. That limit may run through a band here, so the marks and centres of N 2p may depend on it.", "The remaining notes are on the crystal's structure and ground state.", "Its volume ends 8% smaller than in the measured structure from which it began. The calculation leaves out thermal and zero-point expansion."]}, "run_times": {"this_property": ["Our DFT code, r²SCAN+rVV10 single point with density of states (74 atoms, 36 k-points, 270-point k-mesh for the density of states): 5.3 min on 16 vCPUs (Intel Xeon)."]}}